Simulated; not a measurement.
{"formula": "Ba3Sn2VO9", "space_group": "C2/m", "property": "band gap and magnetic moments under pressure", "method": {"name": "r²SCAN+U (U = 1 eV on V), from cells of slightly less and more volume with the shape and atoms relaxed, at 0 K", "program": "dft", "known_error": "In our tests of r²SCAN on nine mostly stiff crystals without moments, the gap's dE/d ln V was on average 1.0 eV from the measured one and its dE/dP 7 meV per GPa, though a soft crystal's error per GPa can be many times that, and those tests say nothing of a magnet's slopes."}, "notes": ["The slopes leave out spin–orbit coupling, which can change them.", "The remaining notes are on the crystal's structure and ground state.", "r²SCAN+U can choose the wrong magnetic order, or give one to a crystal that really has none.", "A U can give moments to a compound with one d electron that really has none, as it does the metal SrVO₃, and VO₂, whose ions really pair.", "With a U, an order of the d orbitals can distort a crystal far more than it really does."], "structure": {"cell": {"a": 9.933, "b": 5.789, "c": 7.057, "beta": 90.83}, "sites": [["Ba", "2a", 0, 0, 0], ["Ba", "4i", 0.3349, 0, 0.3358], ["Sn", "4i", 0.3329, 0, 0.8284], ["V", "2c", 0, 0, 0.5], ["O", "2b", 0, 0.5, 0], ["O", "4e", 0.25, 0.25, 0], ["O", "4i", 0.1541, 0, 0.6599], ["O", "8j", 0.0856, 0.2459, 0.3395]], "relaxed_in": "r²SCAN+U (U = 1 eV on V)", "starting_structure": "a calculated one from the Alexandria database"}, "values": {"gap_slope_with_pressure_meV_per_GPa": -8.1, "gap_slope_with_log_volume_eV": 1.3, "least_direct_gap_slope_with_log_volume_eV": 1.36, "log_moment_slope_with_log_volume": 0.57, "hydrostatic_bulk_modulus_GPa": 160}, "ground_state": {"method": "r²SCAN+U", "program": "dft", "energy_above_hull_meV_per_atom": 60, "band_gap_eV": 1.26, "band_gap_with_spin_orbit_eV": 1.26, "magnetic_order": "antiferromagnetic"}, "notes_on_the_results": {"notes": ["With 2% less and more volume (steps of 0.02 in ln V), and the shape and atoms relaxed, in the same magnetic order, the pressure changes by +3.37 and −3.04 GPa, which is a bulk modulus of 160 GPa. Each 1% of volume changes a by 0.32%, b by 0.35% and c by 0.34%, and the angles too.", "The r²SCAN+U gap changes by −24 meV when squeezed and by +28 meV when stretched, so dE/d ln V is 1.30 eV and dE/dP is −8.1 meV per GPa.", "The least direct gap changes by −25 meV when squeezed and by +30 meV when stretched, so its dE/d ln V is 1.36 eV and its dE/dP is −8.5 meV per GPa.", "The integral of the spin density's size, which is 0.08 μB per atom, changes by −1.09% when squeezed and by +1.19% when stretched, so d ln m/d ln V is 0.57.", "The remaining notes are on the crystal's structure and ground state.", "The crystal's relaxation began in space group P-3m1 with 15 atoms in the primitive cell, and didn't keep that symmetry."]}, "run_times": {"this_property": ["r²SCAN+U relaxation in a fixed cell, 9 runs (30 atoms, 96 k-points, spin-polarised): from 78 s (1 step) to 4.5 min (4 steps) on 16 vCPUs (Intel Xeon), summing to 25 min.", "r²SCAN+U single point with band energies, 3 runs (30 atoms, 96 k-points, bands at 41 k-points, spin-polarised): 59 to 70 s each on 16 vCPUs (Intel Xeon), summing to 3.2 min.", "Together these used 7.6 vCPU-hours."]}}